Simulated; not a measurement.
{"formula": "Zr4Co4Si7", "space_group": "I4/mmm", "property": "band gap", "method": {"name": "HSE06, without phonons or spin–orbit coupling", "program": "dft", "known_error": "In our tests HSE06 closed several narrow gaps, of up to 0.3 eV, and an optical one of 0.75 eV. A zero can also be false where the real crystal has a lower symmetry."}, "notes": ["The remaining notes are on the crystal's structure and ground state.", "r²SCAN puts the magnetic metals Cr, Fe and Co too low in energy beside many of their compounds, so one that has been made can seem unstable, most of all where that element is among its competing phases."], "values": {"band_gap_eV": 0.0}, "structure": {"cell": {"a": 12.879, "c": 5.041}, "sites": [["Zr", "8h", 0.3621, 0.3621, 0], ["Zr", "8i", 0.1976, 0, 0], ["Co", "16k", 0.1473, 0.6473, 0.25], ["Si", "4e", 0, 0, 0.249], ["Si", "8h", 0.2116, 0.2116, 0], ["Si", "8i", 0.4082, 0, 0], ["Si", "8j", 0.1952, 0.5, 0]], "relaxed_in": "r²SCAN", "starting_structure": "a calculated one from the Materials Project"}, "ground_state": {"method": "r²SCAN", "program": "dft", "energy_above_hull_meV_per_atom": 10, "band_gap_eV": 0.0, "magnetic_order": "none"}, "run_times": {"this_property": ["HSE06 single point with band energies (30 atoms, 81 k-points, bands at 11 k-points): 11 min on 32 vCPUs (AMD EPYC)."]}}